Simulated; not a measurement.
{"formula": "BaSr3P2Br2", "space_group": "Cm", "property": "refractive index and optical absorption", "method": {"name": "r²SCAN+rVV10 by independent particles, moved to HSE06's gap, without excitons, local fields, phonons or spin–orbit coupling", "program": "dft", "known_error": "In our tests on 54 crystals with direct gaps over 1.2 eV, it missed the refractive index measured below the gap by 3% on average, while Abbe numbers were about a quarter too high, and absorption near the edge was often only half the measured."}, "notes": ["The onsets share the error of HSE06's gap. In our tests on 150 semiconductors to which it gave 1 to 4 eV, HSE06 missed the measured gap by 0.3 eV on average, and was up to about 1 eV too narrow in ionic ones.", "Coordinates of k are in the reciprocal axes of the conventional cell.", "The remaining notes are on the crystal's structure and ground state.", "The gap in r²SCAN+rVV10 is typically 20 to 30% too narrow, by our tests."], "structure": {"cell": {"a": 15.112, "b": 4.501, "c": 7.807, "beta": 99.96}, "sites": [["Ba", "2a", 0, 0, 0], ["Sr", "2a", 0.2174, 0, 0.7382], ["Sr", "2a", 0.5089, 0, 0.5046], ["Sr", "2a", 0.7144, 0, 0.2407], ["P", "2a", 0.1117, 0, 0.3754], ["P", "2a", 0.6153, 0, 0.8688], ["Br", "2a", 0.3542, 0, 0.1338], ["Br", "2a", 0.8589, 0, 0.6072]], "relaxed_in": "r²SCAN+rVV10", "starting_structure": "a calculated one, made by putting other elements into a structure from the Materials Project or the Crystallography Open Database and relaxing it with the learned potential PET-OMat"}, "values": {"refractive_index_at_long_wavelengths": 2.27, "electronic_permittivity": 5.16, "refractive_index_at_589_nm": 2.58, "refractive_index_at_589_nm_by_polarisation": {"perpendicular to the bc plane": 2.49, "along b": 2.62, "along c": 2.62}, "birefringence_at_long_wavelengths": 0.02, "birefringence_at_589_nm": 0.124, "abbe_number": null, "onset_of_direct_absorption_at_1_per_μm_eV": 2.22, "onset_above_band_gap_eV": 0.09, "onset_of_direct_absorption_at_10_per_μm_eV": 2.64, "direct_absorption_at_589_nm_per_μm": 0, "efficiency_of_an_ideal_solar_cell_0.5_μm_thick_by_direct_absorption_percent": 17.1}, "ground_state": {"method": "r²SCAN+rVV10", "program": "dft", "energy_above_hull_meV_per_atom": 7, "magnetic_order": "none"}, "notes_on_the_results": {"notes": ["Every transition is moved up by 0.49 eV, which makes the least direct gap 2.20 eV, as in HSE06. The band gap in HSE06 is 2.12 eV, and without phonons nothing is absorbed between the two.", "The transition across r²SCAN+rVV10's least direct gap, at the zone-boundary point k = (0.5, 0.5, −0.5), is weak: its Kane energy 2|p|²/m is 0.47 eV, as a mean over polarisations. The first transition at that point whose mean Kane energy is 1 eV or more lies 0.93 eV higher.", "Some polarisation reaches 1 per μm at 2.21 eV, and at 2.40 eV all of them do, a spread of 0.19 eV. The first polarisation lies along b and the last perpendicular to the bc plane, 90° apart.", "Up to 9 eV, the mean ε₂, smoothed by 0.1 eV, has peaks of 3.7 at 3.2 eV, 5.6 at 4.3 eV, 5.3 at 7.0 eV and 4.2 at 8.1 eV.", "The mean index rises by 0.2652 from 656 to 486 nm, for an Abbe number of 6.0, which doesn't count, since the crystal absorbs at or near those wavelengths.", "Sunlight (AM1.5G) offers 12.0 mA/cm² above the band gap of 2.12 eV, of which a film 500 nm thick on a mirror, with no reflection at its front, absorbs 10.2 by direct transitions. With only the radiative loss of a perfect absorber with that gap, a film's efficiency would be 17.1%."]}, "run_times": {"this_property": ["HSE06 single point with band energies (8 atoms, 36 k-points, bands at 7 k-points): 17 s on 16 vCPUs (AMD EPYC).", "r²SCAN+rVV10 single point with independent-particle optics (8 atoms, 72 k-points, 36-point k-mesh for the optics, 98 bands, k·p interpolation between the k-points): 50 s on 4 vCPUs (AMD EPYC).", "r²SCAN+rVV10 single point with independent-particle optics (8 atoms, 72 k-points, 1 k-point for the optics, 37 empty bands): 36 s on 4 vCPUs (AMD EPYC).", "Together these used 10 vCPU-minutes."]}}